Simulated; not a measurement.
{"formula": "Si3N4", "space_group": "P31c", "property": "point defect", "of": {"defect": "interstitial Mg"}, "method": {"name": "HSE06 supercell at one k-point, with the atoms relaxed from where r²SCAN left them after a search in PBEsol, and corrected for its size, with r²SCAN's changes of energy in a larger supercell of 168 atoms", "program": "VASP 6.6.1, with our DFT code for the band gap and the permittivities, and pydefect 0.10.1 for the correction", "known_error": "This sort of defect wasn't checked systematically, but donors' levels deeper than 0.1 eV were 0.3 eV from measured ones on average, and anion vacancies' 0.5 eV; those tests had no larger supercell and no relaxation in the hybrid. This method failed a later check on impurities of many sorts, though it would have passed without the cases in Ge. It missed 11 of 52 measured levels, and we allowed at most a fifth. With each missed one put at a band edge, it was off by 17% of the gap on average, and a guess of mid-gap by 24%. That leaves out 54 more, which it hadn't settled or hadn't been run for. Of the 33 in hosts other than Ge it missed 2, and was off by 9%, against that guess's 24%."}, "notes": ["Charges from +2 to 0 were calculated, in a supercell of 84 atoms whose images lie 9.6 Å apart. There, at one mean-value k-point, away from Γ, VASP relaxed 16 defect structures with PBEsol, and then, with r²SCAN, the best at each charge that the defect held. A relaxation stops, often at its first step in the second functional, once it is predicted to gain under 4 meV more in the first or 8 meV in the second, and that gain is counted. One that runs out of steps may have up to 50 meV left. The size correction (after Kumagai and Oba) uses a static permittivity of 7.6 to 7.8 by axis.", "Only its likeliest places were calculated, so a lower one may have been missed. Only the nearest neighbours are listed, so longer bonds may be left out.", "The remaining notes are on the crystal's structure and ground state.", "The gap in r²SCAN is typically 20 to 30% too narrow, by our tests."], "caution": "Some of these results are doubtful; see the notes after them.", "structure": {"cell": {"a": 7.752, "c": 5.62}, "sites": [["Si", "6c", 0.082, 0.5125, 0], ["Si", "6c", 0.0863, 0.8329, 0.2921], ["N", "2a", 0, 0, 0.2927], ["N", "2b", "1/3", "2/3", 0.9444], ["N", "6c", 0.0034, 0.6852, 0.0386], ["N", "6c", 0.0455, 0.3902, 0.2727]], "relaxed_in": "r²SCAN", "starting_structure": "a calculated one from the Materials Project"}, "values": {"host_band_gap_eV": 6.13, "stable_charges": [2, 1, 0], "further_charges_may_be_stable": true, "transition_levels": [{"charges": "+2/+1", "above_valence_band_eV": 4.52, "below_conduction_band_eV": 1.61}, {"charges": "+1/0", "above_valence_band_eV": 4.61, "below_conduction_band_eV": 1.52}], "capture_of_a_carrier": {"charge_before": 1, "captures": "hole", "zero_phonon_line_eV": 4.52, "relaxation_energy_eV": 1.0, "mean_phonon_energy_meV": 66, "huang_rhys_factor": 15.1, "classical_barrier_to_nonradiative_capture_eV": 3.1, "emission_peak_if_radiative_eV": 3.52, "emission_width_at_300_K_eV": 0.66}}, "ground_state": {"method": "r²SCAN", "program": "our DFT code", "energy_above_hull_meV_per_atom": 0, "magnetic_order": "none"}, "notes_on_the_results": {"notes": ["VASP then relaxed the perfect cell and three of the defect's structures in HSE06, on the same lattice. The perfect cell's atoms moved by up to 0.01 Å, which gained 0.00 eV, and the defect's structures were given the same moves beforehand. The valence-band top is the perfect cell's highest level, moved by r²SCAN's step from its k-point to the true top, and the gap of 6.1 eV is HSE06's by our DFT code.", "With r²SCAN, VASP also relaxed the states that are stable or nearly so in a larger supercell, of 168 atoms whose images lie 13.4 Å apart, and corrected them likewise. That changed their energies by +0.02 eV at +2, 0.00 eV at +1 and +0.06 eV at 0. HSE06 wasn't run in that cell, and its energies at those charges are given the same changes.", "As the Fermi level rises through the gap, the defect's charge goes from +2 to +1, then 0. (+2/+1) lies 4.52 eV above the valence-band top and 1.61 eV below the conduction-band bottom. (+1/0) lies 4.61 eV above the valence-band top and 1.52 eV below the conduction-band bottom. No negative state was found to be stable in the gap.", "Counting from the valence-band top, the study from r²SCAN's energies, in the same gap, has (+2/0) at 4.67 eV.", "At a charge of +2, it has 7 N at 2.21 to 2.60 Å. At a charge of +1, with one unpaired electron and 51% of the atoms' spin on one Mg, it has 1 N at 2.14 Å. At a charge of 0, it has 5 N at 2.23 to 2.67 Å and 1 Si at 2.59 Å.", "The defect's own relaxation in HSE06 gained 0.00 eV at +2, 0.00 eV at +1 and 0.01 eV at 0.", "At a charge of +1 the defect can capture a hole from the valence-band top, which frees 4.52 eV. The atoms then move, by 2.0 amu^½ Å in mass-weighted distance, and give 1.00 eV to phonons, so the emission peaks at 3.52 eV. Of that relaxation, 0.27 eV is the correction for the cell's size, mostly for the ions' polarisation beyond it. The motion and its forces are only those within the cell. By the forces that set off that motion, the phonons' mean energy is 66 meV, and so the Huang–Rhys factor is 15. That makes the band 0.61 eV wide at half its height in the cold, and 0.66 eV at 300 K. The two states' parabolas cross 3.1 eV up, which is the classical barrier to capture without light. Any error in HSE06's gap passes into these energies. Stiff modes rule the phonons' mean energy, so the Huang–Rhys factor is a lower bound. In our one test, HSE06 put the emission of C in GaN 0.6 eV too low.", "No run was made at a negative charge, since the search stops where PBEsol shows no level of the defect's own for more electrons, so such a state isn't ruled out.", "The charge +1 is stable by only 0.05 eV, which is within this method's error, so it may not be stable at all. HSE06 often makes so wide a gap too narrow, by a few tenths of an eV or, in the widest, by over 2 eV, so levels may lie further from one edge or both than is given, and one just inside the true gap may be missed.", "Another form of this crystal is 3 meV per atom lower, so this one may be unstable to a distortion that this supercell can't hold.", "The functionals r²SCAN and HSE06 agree that this defect can turn positive (a donor level), but not on its charges: in r²SCAN it is stable at a charge of +2 and 0; in HSE06 at +2, +1 and 0. A level counts here however deep it is, and needn't dope the crystal. Further charges may be stable in each. No level has a value in two of them. These results aren't independent: the hybrid starts from r²SCAN's structures and spins and tries no other charge, and r²SCAN takes HSE06's band edges. The defect wasn't calculated in DD-RSH-CAM.", "Across a series of dopants between the atoms in this crystal, r²SCAN, HSE06 and DD-RSH-CAM agree on the trend of the levels that all three give as values. Among 6 dopants, 23 pairs of those levels have the same charges and lie at least 5% of the gap apart in some functional, and all three put 23 of these pairs in the same order. That leaves out any level that one of them doesn't settle, on which they may agree less. On whether a dopant can turn positive, negative, both or neither anywhere in the gap, they agree for 6 of the 6 whose stable charges all three give."]}, "run_times": {"this_property": ["Our DFT code, r²SCAN single point (28 atoms, 36 k-points): 8 s on 4 vCPUs (AMD EPYC).", "Our DFT code, HSE06 single point with band energies (28 atoms, 24 k-points, bands at 1 k-point): 51 s on 16 vCPUs (AMD EPYC).", "Our DFT code, r²SCAN single point with band energies (28 atoms, 80 k-points, bands at 4 k-points): 10 s on 4 vCPUs (AMD EPYC).", "Our DFT code, r²SCAN DFPT Γ-point phonons, permittivity and Born charges with their ground state (28 atoms, 36 k-points, further k-points of its own for the field's response): 52 s on 16 vCPUs (AMD EPYC).", "pydefect, finite-size charge corrections, 18 runs: 1 to 3 s each on 4 vCPUs (AMD EPYC), summing to 44 s.", "Its runs, timed or not, include those on the perfect crystal, and the semilocal search for the defect's structures."]}}